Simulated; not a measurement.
{"formula": "InPaBr6", "space_group": "C2/m", "property": "electric field gradients and quadrupole couplings", "method": {"name": "r²SCAN+rVV10", "program": "dft", "known_error": "In our tests on 74 crystals, 83 quadrupole couplings of various elements lay typically 10% from the measured ones, and within 25% four times in five, though small ones can be far off."}, "notes": ["The gradients are for atoms at rest. Vzz is the tensor's principal value of largest size. A coupling is the size of eQVzz/h, for the isotope's tabulated quadrupole moment Q (Stone, IAEA, INDC(NDS)-0833, 2021). A site's number counts its element's sites in the structure's order. The gradients are calculated with harder PAW data than usual, which can change the gradients at elements other than Pa by about a tenth.", "Spin–orbit coupling is left out, which can move the gradients at and beside In and Pa. In our tests it moved some heavy elements' by next to nothing, and Bi's in Bi₂Se₃ by over half.", "The remaining notes are on the crystal's structure and ground state.", "Few compounds of Pa have been made, so a missing competing phase is likelier than usual.", "Where empty 5f levels set the gap, that in r²SCAN+rVV10 can be far narrower than a hybrid functional's, and we haven't tested it against measurement.", "With spin–orbit coupling a gap in r²SCAN+rVV10 is usually too narrow, so it needn't be nearer the real one than the gap without."], "structure": {"cell": {"a": 7.71, "b": 11.207, "c": 7.012, "beta": 104.66}, "sites": [["In", "2a", 0, 0, 0], ["Pa", "2d", 0, 0.5, 0.5], ["Br", "4i", 0.2302, 0, 0.6812], ["Br", "8j", 0.1766, 0.331, 0.7532]], "relaxed_in": "r²SCAN+rVV10", "starting_structure": "a calculated one from the Alexandria database"}, "values": {"sites": {"In": {"Vzz_1e21_V_per_m2": -2.57, "asymmetry": 0.13, "isotope": "115In", "quadrupole_coupling_size_MHz": 47.9, "highest_NQR_line_MHz": 7.97}, "Pa": {"Vzz_1e21_V_per_m2": -5.93, "asymmetry": 0.27, "Vzz_axis": "at 87° to its shortest bond (to Br)"}, "Br1": {"Vzz_1e21_V_per_m2": 14.2, "asymmetry": 0.09, "isotope": "79Br", "quadrupole_coupling_size_MHz": 106, "highest_NQR_line_MHz": 53.0}, "Br2": {"Vzz_1e21_V_per_m2": -8.3, "asymmetry": 0.71, "isotope": "79Br", "quadrupole_coupling_size_MHz": 61.9, "highest_NQR_line_MHz": 33.5}}}, "ground_state": {"method": "r²SCAN+rVV10", "program": "dft", "energy_above_hull_meV_per_atom": 32, "magnetic_order": "none"}, "run_times": {"this_property": ["r²SCAN+rVV10 single point with electric field gradients (8 atoms, 144 k-points, 800 eV cutoff): 3.2 min on 4 vCPUs (Intel Xeon)."]}}